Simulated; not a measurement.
{"formula": "MgHgCd2S4", "space_group": "I-42m", "property": "band gap under pressure", "method": {"name": "r²SCAN+rVV10, from cells of slightly less and more volume with the shape and atoms relaxed, at 0 K", "program": "dft", "known_error": "In our tests of r²SCAN on nine mostly stiff crystals without moments, the gap's dE/d ln V was on average 1.0 eV from the measured one and its dE/dP 7 meV per GPa, though a soft crystal's error per GPa can be many times that."}, "notes": ["The slopes leave out spin–orbit coupling, which can change them.", "The remaining notes are on the crystal's structure and ground state.", "The gap in r²SCAN+rVV10 is typically 20 to 30% too narrow, by our tests."], "structure": {"cell": {"a": 5.8, "c": 11.644}, "sites": [["Mg", "2a", 0, 0, 0], ["Hg", "2b", 0, 0, 0.5], ["Cd", "4d", 0, 0.5, 0.25], ["S", "8i", 0.2409, 0.2409, 0.1227]], "relaxed_in": "r²SCAN+rVV10", "starting_structure": "a calculated one from the Alexandria database"}, "values": {"gap_slope_with_pressure_meV_per_GPa": 42.4, "gap_slope_with_log_volume_eV": -2.63, "least_direct_gap_slope_with_log_volume_eV": -2.63, "hydrostatic_bulk_modulus_GPa": 62.1}, "ground_state": {"method": "r²SCAN+rVV10", "program": "dft", "energy_above_hull_meV_per_atom": 29, "band_gap_eV": 1.6, "band_gap_with_spin_orbit_eV": 1.59, "magnetic_order": "none"}, "notes_on_the_results": {"notes": ["With 2% less and more volume (steps of 0.02 in ln V), and the shape and atoms relaxed, the pressure changes by +1.30 and −1.19 GPa, which is a bulk modulus of 62.1 GPa. Each 1% of volume changes a by 0.34% and c by 0.31%.", "The r²SCAN+rVV10 gap changes by +53 meV when squeezed and by −53 meV when stretched, so dE/d ln V is −2.63 eV and dE/dP is 42.4 meV per GPa.", "The gap stays direct, so the least direct gap has nearly the same slope."]}, "run_times": {"this_property": ["r²SCAN+rVV10 relaxation in a fixed cell, 5 runs (8 atoms, 200 k-points): from 8 s (2 steps) to 14 s (1 step) on 16 vCPUs (AMD EPYC), summing to 50 s.", "r²SCAN+rVV10 single point with band energies, 3 runs (8 atoms, 75 k-points, bands at 37 k-points): 11 to 31 s each on 4 vCPUs, summing to 53 s.", "Together these used 17 vCPU-minutes."]}}